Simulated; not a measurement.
{"formula": "C9H10N3O9Sm", "space_group": "P-1", "property": "refractive index and optical absorption", "method": {"name": "r²SCAN+rVV10 by independent particles, moved to HSE06's gap, without excitons, local fields, phonons or spin–orbit coupling", "program": "our DFT code", "known_error": "We have no test with 4f electrons held in the core, and in our tests on 54 other crystals with direct gaps over 1.2 eV, it missed the refractive index measured below the gap by 3% on average."}, "notes": ["Local fields would lower the index and the absorption most for light polarised perpendicular to its layers. In our tests on four layered semiconductors, that index less the one within the layers was 0.2 to 0.6 too high, so a large birefringence may be half the real one, and a small one many times too small or of the wrong sign. The 4f electrons of Sm are held in the core, so every transition from or to them is missing, and the real crystal can absorb light below these onsets.", "Coordinates of k are in the reciprocal axes of the conventional cell.", "The remaining notes are on the crystal's structure and ground state.", "Sm is calculated as trivalent, with its 4f electrons held in the core, so their moment and levels are left out. Its PAW file is pslibrary's, regenerated with an added f projector that was set by agreement with VASP.", "Sm's empty 4f level may really lie below the conduction band, and narrow the gap.", "The gap in r²SCAN+rVV10 is usually too narrow, unless a real 4f level lies inside it."], "structure": {"cell": {"a": 8.037, "b": 9.091, "c": 10.042, "alpha": 66.13, "beta": 73.1, "gamma": 81.78}, "sites": [["Sm", "2i", 0.1172, 0.4494, 0.1985], ["C", "2i", 0.0261, 0.5894, 0.4567], ["C", "2i", 0.0708, 0.7858, 0.8746], ["C", "2i", 0.185, 0.9197, 0.836], ["C", "2i", 0.2237, 0.9495, 0.9518], ["C", "2i", 0.2548, 1.01, 0.6848], ["C", "2i", 0.3329, 0.0701, 0.9201], ["C", "2i", 0.3704, 0.128, 0.6521], ["C", "2i", 0.4092, 0.1564, 0.7673], ["C", "2i", 0.4804, 0.4598, 0.9516], ["O", "2i", -0.0004, 0.7897, 0.7759], ["O", "2i", 0.0086, 0.3237, 0.4676], ["O", "2i", 0.0495, 0.6708, 0.0013], ["O", "2i", 0.0996, 0.6326, 0.3195], ["O", "2i", 0.1816, 0.9603, 0.3761], ["O", "2i", 0.1958, 0.4978, 0.7311], ["O", "2i", 0.3249, 0.431, 0.9728], ["O", "2i", 0.3401, 0.2389, 0.2814], ["O", "2i", 0.3923, 0.5701, 0.1417], ["N", "2i", 0.442, 0.6831, 0.4569], ["N", "2i", 0.4653, 0.2309, 0.5167], ["N", "2i", 0.4738, 0.7253, 0.3078], ["H", "2i", 0.09, 0.0301, 0.3344], ["H", "2i", 0.1279, 0.8566, 0.4378], ["H", "2i", 0.1637, 0.8761, 0.0682], ["H", "2i", 0.2243, 0.9867, 0.597], ["H", "2i", 0.254, 0.4598, 0.8127], ["H", "2i", 0.2779, 0.5609, 0.6376], ["H", "2i", 0.3037, 0.1271, 0.3226], ["H", "2i", 0.3585, 0.0954, 1.0087], ["H", "2i", 0.3987, 0.2449, 0.3527], ["H", "2i", 0.4152, 0.6688, 0.2639]], "relaxed_in": "r²SCAN+rVV10", "starting_structure": "a measured one from the Crystallography Open Database"}, "values": {"refractive_index_at_long_wavelengths": 1.73, "electronic_permittivity": 3.0, "refractive_index_at_589_nm": 1.78, "refractive_index_at_589_nm_by_polarisation": {"at 47° from a": 1.54, "at 14° from c": 1.83, "at 55° from a": 1.94}, "birefringence_at_long_wavelengths": 0.341, "birefringence_at_589_nm": 0.393, "abbe_number": 22, "onset_of_direct_absorption_at_1_per_μm_eV": 4.31, "onset_above_band_gap_eV": 0.03, "onset_of_direct_absorption_at_10_per_μm_eV": 4.34, "direct_absorption_at_589_nm_per_μm": 0, "efficiency_of_an_ideal_solar_cell_0.5_μm_thick_by_direct_absorption_percent": 0.0}, "ground_state": {"method": "r²SCAN+rVV10", "program": "our DFT code", "energy_above_hull_meV_per_atom": 159, "magnetic_order_without_4f_moments": "none"}, "notes_on_the_results": {"notes": ["Every transition is moved up by 0.78 eV, which makes the least direct gap 4.31 eV, as in HSE06. The band gap in HSE06 is 4.28 eV, and without phonons nothing is absorbed between the two.", "The transition across r²SCAN+rVV10's least direct gap, at the zone-boundary point k = (0, 0.5, 0.5), is weak: its Kane energy 2|p|²/m is 0.69 eV, as a mean over polarisations. The first transition at that point whose mean Kane energy is 1 eV or more lies 0.33 eV higher. But absorption is strong just above that gap, so the transition across the least direct gap doesn't describe the edge.", "Some polarisation reaches 1 per μm at 4.31 eV, and at 4.43 eV all of them do, a spread of 0.12 eV. The first polarisation lies at 6° from c and the last at 37° from a, 89° apart.", "Up to 11 eV, the mean ε₂, smoothed by 0.1 eV, has 5 peaks, of which the lowest in energy and the most prominent are 3.2 at 4.8 eV, 3.3 at 5.4 eV, 1.5 at 6.5 eV and 2.1 at 9.0 eV.", "The onsets share the error of HSE06's gap. In our tests on crystals other than halides to which it gave 4 to 6 eV, HSE06 missed 14 measured band gaps by 0.4 eV on average, nearly always too narrow, and 28 edges of absorption by as much, either way.", "The remaining notes are on the crystal's structure and ground state.", "Its volume ends 6% smaller than in the measured structure from which it began. The calculation leaves out thermal and zero-point expansion."]}, "run_times": {"this_property": ["Our DFT code, HSE06 single point with band energies (64 atoms, 12 k-points, bands at 6 k-points): 5.0 min on 32 vCPUs (AMD EPYC).", "Our DFT code, r²SCAN+rVV10 single point with independent-particle optics (64 atoms, 36 k-points, 291 bands, k·p interpolation between the k-points): 86 s on 16 vCPUs (AMD EPYC).", "Our DFT code, r²SCAN+rVV10 single point with independent-particle optics (64 atoms, 36 k-points, 1 k-point for the optics, 107 empty bands): 48 s on 16 vCPUs (AMD EPYC).", "Together these used 3.3 vCPU-hours."]}}